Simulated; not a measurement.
{"material": "amorphous La₀.₆Zr₀.₄O₁.₇ on AlGaAs₂", "family": "amorphous insulators on silicon, germanium and other cubic channels", "design": {"channel": "AlGaAs2", "host": "La", "guest": "Zr", "share": 0.4, "nitrogen": 0}, "what": "band alignment of amorphous La₀.₆Zr₀.₄O₁.₇ and AlGaAs₂(001), as the mean of 10 stacks", "method": "A stack is periodic, with two abrupt interfaces on AlGaAs₂(001), and has no native oxide, interlayer, hydrogen or fixed charge. Both of the channel's faces end in Al and Ga. The insulator has just enough extra anions to take the electrons of the faces' cut bonds. The channel is an unstrained, ordered cell of eight atoms, and not a random alloy. The insulator was melted and quenched between the faces by the learned potential PET-MAD, with every mass set to 25 u, under restraints that keep the channel whole, its back bonds free of anions, the anions apart and the film unpolarised. Then r²SCAN relaxed it for up to about eight steps at one k-point, with the channel's inner planes held, and lined up the two sides by the potentials at their atoms. The insulator's edges are medians over 6 cells of the glass alone, which PET-MAD quenched and r²SCAN relaxed. They are from PBE0 with 1/ε∞ of exact exchange, in one snapshot of PET-MAD's zero-point and 300 K vibrations. The channel's edges are HSE06's at r²SCAN's lattice, with the valence edge raised as spin–orbit coupling raises r²SCAN's. The code is our DFT code, but for the channel's lattice and spin–orbit shift and the glass's ε∞, which are VASP's. The optical permittivity is from r²SCAN in VASP.", "check_against_measurements": {"summary": "This method failed its check, against internal photoemission from one group on 12 channels and photoemission from seven groups on silicon. Between channels, a change in the insulator's conduction edge over the channel's valence edge was 0.68 eV off (root mean square), where 0.5 was allowed and predicting no change gives 0.70. A change of insulator was 0.69 eV off for electrons, against 0.64, and 0.87 for holes, against 0.92. Without silica, both were about twice as far off as predicting no change. Against internal photoemission, the conduction edges of insulators other than silica lay 0.5 eV too low on silicon, on average, and 0.5 eV too high on germanium. Barriers for holes were 0.7 eV too high on average, and Al₂O₃'s and HfO₂'s on silicon 0.9 to 2.3 eV too high. Nine of the alloy channels weren't compared, SiGe among them. The channel's gap, which the barrier for electrons subtracts, is unchecked, as are the density, the permittivity and the bonds.", "properties": {}}, "caveats": ["The potential feels no long-range field, and it sets where the ions near the interface end up, and so the interface's dipole. Melting eight pairs again in r²SCAN moved their mean barriers by up to 0.7 eV, and the standard errors leave that out.", "A stack has a gap if r²SCAN gives it over 0.3 eV at its one k-point. The others are averaged in, and the mean is unsound if they are the majority.", "By our own rule, a cell is partly crystallised if its cations' strongest Bragg peak is over half a perfect crystal's. Glassy ones have 0.15 to 0.4 of it, and some lie between.", "The hybrid's gaps of these glasses can miss those of real films by about 2 eV either way. Silica's is 9.9 eV against a measured 8.9 (Afanas'ev and Stesmans, 2000)."], "percent_of_stacks_with_a_gap": 100.0, "channel_gap_ev": 1.736, "values": {"electron_barrier_ev": 1.336, "hole_barrier_ev": 2.476, "insulator_gap_ev": 5.548, "density_g_cm3": 5.717, "optical_permittivity": 4.247}, "standard_errors_of_sampling": {"electron_barrier_ev": 0.069, "hole_barrier_ev": 0.067, "insulator_gap_ev": 0.046, "density_g_cm3": 0.025, "optical_permittivity": 0.032}, "standard_deviation_between_stacks_ev": 0.197, "with_the_glass_edges_from": {"r2scan": {"electron_barrier_ev": 0.788, "hole_barrier_ev": 1.609}, "hse06": {"electron_barrier_ev": 1.131, "hole_barrier_ev": 2.287}, "dielectric_dependent_pbe0_at_rest": {"electron_barrier_ev": 1.44, "hole_barrier_ev": 2.596}}, "partly_crystallised_but_counted_with_the_rest": {"stacks": "1 of 10", "cells_of_the_glass": "0 of 6"}, "definitions": "The barrier for holes is the channel's valence edge less the insulator's, and that for electrons is the insulator's conduction edge less the channel's. By our own rule, the glass's valence edge passes over one filled level for every 20 anions, which in oxides usually puts it 0.2 to 0.7 eV under the highest, and with nitrogen can put it further. Its conduction edge passes over up to as many empty levels that are spread over fewer than ten atoms.", "run_times": ["r²SCAN and HSE06 on the channel's crystal in our DFT code (8 atoms): 41 s on 16 vCPUs (AMD EPYC).", "melt, quench and vibrations of the glass with PET-MAD, 6 runs (100 atoms): 2,197 to 2,716 s each on 4 vCPUs (AMD EPYC).", "r²SCAN relaxation of the glass in our DFT code, 6 runs (100 atoms): 167 to 1,066 s each on 16 vCPUs (AMD EPYC, Intel Xeon).", "levels of the glass in our DFT code, once with HSE06 and twice with dielectric-dependent PBE0, 6 runs (100 atoms): 274 to 711 s each on 16 vCPUs (AMD EPYC, Intel Xeon).", "melt and quench of the insulator on the channel with PET-MAD, 10 runs (216 atoms): 861 to 2,227 s each on 16 vCPUs (AMD EPYC, Intel Xeon).", "r²SCAN relaxation of the stack in our DFT code, 10 runs (216 atoms): 243 to 708 s each on 16 vCPUs (Intel Xeon)."]}